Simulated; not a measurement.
{"material": "NiZn with Pb on 5 of 10 Zn sites", "family": "alloyed compounds of solder joints and wire bonds", "design": {"compound": "NiZn", "pad_additive": "none", "pad_percent": 40, "solder_additive": "Pb", "solder_percent": 50}, "formula": "Ni2ZnPb", "started_from": "a measured structure of the plain compound (Metallwirtschaft, Metallwissenschaft, Metalltechnik 15, 655, 1936; Crystallography Open Database 1538139)", "space_group_of_that_start": "P4/mmm", "method": "r²SCAN, at 0 K, with the cell and atoms relaxed and without spin–orbit coupling", "check_against_measurements": {"summary": "For plain compounds the change of volume passed its check against diffraction, where differences between two missed by 1.6 percentage points (root mean square, 106 crystals), or 2.1 for those of Fe and Co (19). So did an additive's effect on it in alloys without Fe or Co, missing by 0.8 in 10 series. The heat was compared with calorimetry on 52 crystals, and on 11 additions, whose effects it missed by 3.7 kJ for each mole of atoms, against a bar of 2.5, and the energy above rivals is unchecked.", "properties": {"change of volume": {"bar": "missed, with an error in an additive's effect of 1.01 percentage points in alloys with Fe or Co, the only ones that missed, against a bar of 1 and 1.7 for predicting no change", "least_change_taken_as_resolved": "2.2 percentage points"}, "heat of reaction": {"bar": "missed, with an error in a change of 11 kJ for each mole of atoms, against a bar of 8 and 27 for predicting no change", "least_change_taken_as_resolved": "11.1 kJ/mol of atoms"}}}, "warnings": "The compound is in the lowest of the ordered structures that were tried, which isn't always the one that is known, and it may form only when hot or under pressure. Most measured compounds of Cu, Ni, Fe and Co give out more heat than is calculated, so a positive heat needn't mean that one doesn't form. The rivals are the elements and a list of binary compounds, calculated in the same way, with no solid solutions or ternary compounds. Phonons aren't tested.", "volume_change_on_forming_from_the_solid_elements_percent": -4.85, "heat_of_formation_kJ_per_mole_of_atoms": 6.51, "energy_above_its_rivals_kJ_per_mole_of_atoms": 18.75, "rivals_lowest_mixture_by_shares_of_the_atoms": {"Ni": 0.25, "Pb": 0.25, "NiZn": 0.5}, "largest_move_of_an_atom_on_relaxing_angstrom": 1.28, "largest_strain_of_the_cells_shape_percent": 26.5, "passes_the_test_of_stability": false, "test_of_stability": "On relaxing, no atom moves by over 0.6 Å and the cell's shape strains by at most 12%. The crystal also lies at most 5 kJ for each mole of atoms above its rivals, or, if the compound without additives already lies above its own rivals, at most 5 kJ more than that.", "volume_cubic_angstrom_per_atom": 15.849, "density_g_per_cm3": 10.215, "structure_before_relaxing": {"cell_angstrom": [[6.7287, -3.5118, 0.0], [6.7287, 3.5118, 0.0], [-6.7287, 0.0, 6.7287]], "symbols": ["Ni", "Pb", "Ni", "Pb", "Ni", "Pb", "Ni", "Pb", "Ni", "Pb", "Ni", "Zn", "Ni", "Zn", "Ni", "Zn", "Ni", "Zn", "Ni", "Zn"], "fractional_positions": [[-0.0, 0.5, 0.0], [0.95, 0.95, 0.3], [0.5, -0.0, 0.0], [0.45, 0.45, 0.3], [0.8, 0.3, 0.2], [0.75, 0.75, 0.5], [0.3, 0.8, 0.2], [0.25, 0.25, 0.5], [0.6, 0.1, 0.4], [0.55, 0.55, 0.7], [0.1, 0.6, 0.4], [0.05, 0.05, 0.7], [0.9, 0.4, 0.6], [0.85, 0.85, 0.9], [0.4, 0.9, 0.6], [0.35, 0.35, 0.9], [0.7, 0.2, 0.8], [0.65, 0.65, 0.1], [0.2, 0.7, 0.8], [0.15, 0.15, 0.1]]}, "structure_after_relaxing": {"cell_angstrom": [[6.0667, -3.1528, 0.7068], [6.0667, 3.1528, 0.7068], [-5.5354, 0.0, 7.6409]], "symbols": ["Ni", "Pb", "Ni", "Pb", "Ni", "Pb", "Ni", "Pb", "Ni", "Pb", "Ni", "Zn", "Ni", "Zn", "Ni", "Zn", "Ni", "Zn", "Ni", "Zn"], "fractional_positions": [[0.01501, 0.48659, 0.00087], [0.91118, 0.91118, 0.26279], [0.48659, 0.01501, 0.00087], [0.41631, 0.41631, 0.29702], [0.73059, 0.27764, 0.13446], [0.83273, 0.83273, 0.56409], [0.27764, 0.73059, 0.13446], [0.20358, 0.20358, 0.47242], [0.51866, -0.04335, 0.28556], [0.56682, 0.56682, 0.70034], [-0.04335, 0.51866, 0.28556], [0.11989, 0.11989, 0.76965], [0.98789, 0.50395, 0.7153], [0.87066, 0.87066, 0.93524], [0.50395, 0.98789, 0.7153], [0.37278, 0.37278, 0.91006], [0.76878, 0.21279, 0.84501], [0.61987, 0.61987, 0.04399], [0.21279, 0.76878, 0.84501], [0.12727, 0.12727, 0.08121]]}, "additives_sites": "One ordered arrangement, the lowest that the learned potential PET-MAD found on relaxing candidates. It also gave the starting volume.", "unused_percentage": "Where the design's additive is \"none\", nothing is added, and the percentage beside it has no effect.", "run_times": ["search of arrangements with the learned potential PET-MAD (20 atoms): 105 s on 16 vCPUs (AMD EPYC).", "r²SCAN relaxation of the cell, 2 runs (20 atoms): 811 to 2,702 s each on 16 vCPUs (AMD EPYC).", "r²SCAN bands in the DFT code (20 atoms): 85 s on 16 vCPUs (AMD EPYC)."]}